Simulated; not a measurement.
{"formula": "V2O5", "space_group": "Pmmn", "property": "point defect", "of": {"defect": "Cl on O's site", "site": ["O", "4e", 0.25, 0.1032, 0.4852]}, "method": {"name": "r²SCAN+rVV10 supercell at one k-point, searched from several starting structures in PBEsol, relaxed in VASP, given its energies by single points in our DFT code, corrected for its size, and set against HSE06's band edges, with VASP's changes of energy in a larger supercell of 224 atoms", "program": "VASP 6.6.1 for the supercells' structures, with our DFT code for their energies, our DFT code for the band edges and the permittivity, and pydefect 0.10.1 for the correction", "known_error": "Twenty donors' levels were 0.15 eV from measured ones on average, but the seven deeper than 0.1 eV were 0.4 off and the worst 1.4; formation energies were 0.5 eV off for Schottky and Frenkel pairs, nearly all in halides, and a like calculation of neutral oxygen vacancies was 0.8 eV off; those tests had no larger supercell. All those tests but the oxygen vacancies' had VASP's energies for the supercells, and not our DFT code's. The cells weren't relaxed again in our DFT code, which would usually change the energies only slightly. A capture's relaxation and emission peak are more sensitive to that."}, "notes": ["Only the nearest neighbours are listed, so longer bonds may be left out. An element's sites are numbered in the order in which the structure lists them. In such a compound of V, HSE06's gap may be too wide as well as too narrow, and the levels' depths err with it. The edges' error also passes into the formation energies of charged states, and of those with a shallow or localised carrier.", "The remaining notes are on the crystal's structure and ground state.", "A real form can lie above another if it is made at high pressure or temperature. DFT can also misrank two forms, as r²SCAN puts rutile above anatase, and hcp Co above bcc.", "In our tests on thirteen oxides of pentavalent V, the gap in r²SCAN was from 13% narrower than the measured one to 30% wider, and more often wider."], "caution": "Some of these results are doubtful; see the notes after them.", "structure": {"origin_choice": 2, "cell": {"a": 3.535, "b": 11.564, "c": 4.222}, "sites": [["V", "4e", 0.25, 0.1018, 0.1118], ["O", "2a", 0.25, 0.25, 1.0064], ["O", "4e", 0.25, 0.1032, 0.4852], ["O", "4e", 0.25, 0.5687, 0.9962]], "relaxed_in": "r²SCAN+rVV10", "starting_structure": "a calculated one from the Materials Project"}, "values": {"host_band_gap_eV": 3.26, "stable_charges": [1, 0], "further_charges_may_be_stable": true, "transition_levels": [{"charges": "+1/0", "above_valence_band_eV": 2.75, "below_conduction_band_eV": 0.51, "kind": "electron localised at the defect"}], "formation_energy_with_fermi_level_at_valence_band_top_eV": {"+1": -1.03, "0": 1.72}, "formation_energy_with_fermi_level_in_mid_gap_eV": 0.6, "growth_for_these_energies": {"favours_the_defect": "most", "chemical_potentials_from_elements_at_0_K_eV": {"Cl": -1.2, "O": -1.1}, "in_equilibrium_with": ["Cl₂ gas at 1000 K and 1 bar", "solid V₃O₇ from the Materials Project"]}, "unpaired_electrons": {"+1": 0, "0": 1}, "capture_of_a_carrier": {"charge_before": 0, "captures": "hole", "zero_phonon_line_eV": 2.75, "relaxation_energy_eV": 0.5, "mean_phonon_energy_meV": 89, "huang_rhys_factor": 5.6, "classical_barrier_to_nonradiative_capture_eV": 2.57, "emission_peak_if_radiative_eV": 2.26, "emission_width_at_300_K_eV": 0.51}}, "ground_state": {"method": "r²SCAN+rVV10", "program": "our DFT code", "energy_above_hull_meV_per_atom": 13, "magnetic_order": "none"}, "notes_on_the_results": {"notes": ["Charges from +1 to −1 were calculated, in a supercell of 112 atoms whose images lie 11.0 Å apart. There, at one mean-value k-point, away from Γ, VASP relaxed 31 defect structures with PBEsol, and then, with r²SCAN+rVV10, the best at each charge that the defect held. A relaxation stops, often at its first step in the second functional, once it is predicted to gain under 4 meV more in the first or 8 meV in the second, and that gain is counted. One that runs out of steps may have up to 50 meV left. The size correction (after Kumagai and Oba) uses a static permittivity of 5 to 27 by axis. Each of three sites of O had its own search through the charges. The numbers here are for the site O2, on which the defect costs least in r²SCAN+rVV10, to within 0.05 eV, at a charge of 0.", "Aligned by the mean electrostatic potential, HSE06's valence-band top lies 0.66 eV below r²SCAN+rVV10's, and its conduction-band bottom 0.59 eV above r²SCAN+rVV10's, whose gap is 2.01 eV with the supercell's settings. Unless it is said below, a deep level stays put while those edges move, so its depth changes by that edge's shift.", "The formation energies and levels are from single points in our DFT code with r²SCAN+rVV10, at the same k-point, on the structures that VASP relaxed: the perfect cell's and the defect's at a charge of +1, and also as the trapped electron distorts it. The elements' energies are our DFT code's too, as the chemical potentials are. The structures, the spins, the orbitals that decide which states count, the changes in the larger supercell and the relaxation that follows a capture are VASP's. So are r²SCAN's own gap and band edges above, and the energy by which the perfect crystal traps a carrier, which therefore compares only roughly with the energies here. Any other structure's energy is VASP's, plus the two codes' difference at the nearest of those charges.", "With r²SCAN+rVV10, VASP also relaxed the states that are stable or nearly so in a larger supercell, of 224 atoms whose images lie 14.3 Å apart, and corrected them likewise. That changed their energies by +0.02 eV at +1 and −0.02 eV at 0 with the electron trapped. The results include those changes, while the structures, the relaxation that follows a capture and any other state's energy are the first cell's. Counting from the valence-band top, the first cell alone gave (+1/0) at 2.79 eV.", "At the level (+1/0) the electron is localised on a single V (one with 1 Cl and 5 O neighbours). Its energy is taken from the orbital that it fills, in the distorted cell with that orbital empty, since r²SCAN would spread it out, and moves with the conduction-band bottom from r²SCAN to HSE06. It isn't known whether the defect can turn negative, since no starting structure put a second electron into the first one's distortion.", "At a charge of +1, it has 1 V at 2.15 Å, where O had 1 V at 1.58 Å, and lies 0.3 Å off the site. At a charge of 0 the defect has the localised electron. 68% of its orbital is on one V. The V's 5 bonds to O, of 1.70 to 2.07 Å, lengthen by between 0.00 and 0.07 Å, and its bond to Cl, of 2.15 Å, lengthens by 0.01 Å.", "At a charge of 0 the defect can capture a hole from the valence-band top, which frees 2.75 eV. The atoms then move, by 1.1 amu^½ Å in mass-weighted distance, and give 0.50 eV to phonons, so the emission peaks at 2.26 eV. Of that relaxation, 0.22 eV is the correction for the cell's size, mostly for the ions' polarisation beyond it. The motion and its forces are only those within the cell. By the forces that set off that motion, the phonons' mean energy is 89 meV, and so the Huang–Rhys factor is 5.6. That makes the band 0.50 eV wide at half its height in the cold, and 0.51 eV at 300 K. The two states' parabolas cross 2.6 eV up, which is the classical barrier to capture without light. Any error in HSE06's gap passes into these energies. Stiff modes rule the phonons' mean energy, so the Huang–Rhys factor is a lower bound. The hole is taken from its band's edge, though by this method it first traps itself in this crystal, by 0.38 eV, which would lower the zero-phonon line by as much. In our tests in GaN, this method's emission peaks were 0.15 to 0.9 eV too low.", "At a charge of −1 the extra electrons spread widely from each of the search's usual starting structures that settled in PBEsol, whose conduction band lies too low. So three distorted starting structures were relaxed again at a k-point where that band lies 0.09 eV higher. None gave a settled structure with those electrons localised in the gap. A DX centre isn't ruled out.", "The levels on the other sites are only for information, and are from r²SCAN+rVV10's energies in the first supercell, counted from HSE06's valence-band top. On O1 it costs 0.63 eV more in mid-gap, and has (+1/0) at 2.43 eV. On O3 it costs 1.11 eV more in mid-gap, and has (+1/0) at 2.47 eV.", "Cl₂ and O₂ are taken as no richer than at 1000 K and 1 bar, and all else is at 0 K. With the Fermi level less than 1.03 eV above the valence-band top its energy is below zero, so it would form until it had pushed the Fermi level back. The supercell's shape and volume were held, and the strain around this Cl reaches its images, so the formation energies may be too high or too low.", "The remaining notes are on the crystal's structure and ground state.", "The crystal's relaxation moved far from the starting structure.", "The crystal lies 13 meV per atom above another structure of this formula, one from our own calculations in space group P4/n."]}, "run_times": {"this_property": ["Our DFT code, r²SCAN single point, 2 runs (14 atoms): 8 s (48 k-points) and 14 s (224 k-points) on 4 vCPUs (AMD EPYC).", "Our DFT code, r²SCAN single point with band energies (14 atoms, 48 k-points, bands at 97 k-points): 6 s on 16 vCPUs (AMD EPYC).", "Our DFT code, r²SCAN single point with band energies, 3 runs (14 atoms): from 8 s (48 k-points, bands at 8 k-points) to 13 s (120 k-points, bands at 4 k-points) on 4 vCPUs (AMD EPYC), summing to 31 s.", "Our DFT code, HSE06 single point with band energies (14 atoms, 64 k-points, bands at 3 k-points): 50 s on 16 vCPUs (AMD EPYC).", "Our DFT code, r²SCAN DFPT Γ-point phonons, permittivity and Born charges with their ground state (14 atoms, 100 k-points, further k-points of its own for the field's response): 26 s on 16 vCPUs (AMD EPYC).", "pydefect, finite-size charge corrections, 42 runs: 2 to 7 s each on 4 vCPUs, summing to 2.4 min.", "Our DFT code, r²SCAN+rVV10 single point, 3 runs (112 atoms, 1 k-point): from 57 s (charged cell) to 1.7 min on 4 vCPUs (Intel Xeon), summing to 3.7 min.", "Our DFT code, r²SCAN+rVV10 single point with band energies, 2 runs (14 atoms, 120 k-points): 16 s (bands at 4 k-points) and 17 s (bands at 18 k-points) on 4 vCPUs (Intel Xeon).", "Its runs, timed or not, include those on the perfect crystal, and any on an element, but not those behind its hull of competing phases."]}}